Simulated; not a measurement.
{"formula": "Sc5Cu", "space_group": "C2/m", "property": "magnetic ground state among collinear orders", "method": {"name": "r²SCAN", "program": "dft", "known_error": "On metals with no moment on V to Ni or in an f shell in our tests, it told rightly whether a magnet has a net moment or is an antiferromagnet in 4 of 7, gave moments to 7 of 18 that have no magnetic order, and made weak magnets' moments several times too large. Its competing phases and elements may have used any of our builds. Put on one zero, their energies agreed within 0.13 meV per atom in nine of ten, but about one magnetic run in fifty ended in another state."}, "notes": ["The moments are spins alone, and a site's is that within a sphere whose radius is about 0.4 of its atom's shortest bond.", "A label such as Sc1 counts that element's sites, in the structure's order.", "The polarisation is averaged over about 0.1 eV.", "r²SCAN can give a metal moments that are too large, or that the real one lacks, and can choose the wrong order."], "caution": "Some of these results are doubtful; see the notes after them.", "structure": {"cell": {"a": 11.122, "b": 3.338, "c": 7.865, "beta": 113.08}, "sites": [["Sc", "2a", 0, 0, 0], ["Sc", "4i", 0.3288, 0, 0.2049], ["Sc", "4i", 0.3625, 0, 0.6331], ["Cu", "2c", 0, 0, 0.5]], "relaxed_in": "r²SCAN", "starting_structure": "a calculated one from the Alexandria database"}, "values": {"magnetic_order": "ferromagnetic", "kind_of_order_is_decided_in_this_method": true, "net_moment_μB_per_formula_unit": 1.32, "magnetisation_T": 0.11, "site_moments_μB": {"Sc1": 0.53, "Sc2": 0.19, "Sc3": -0.07}, "spin_polarisation_at_fermi_level_percent": 8, "list_of_orders": [{"order": "parallel spins", "energy_meV_per_magnetic_atom": 0}, {"order": "spins opposed in none of the Sc1–Sc1 pairs at 3.34 Å, half of the Sc2–Sc2 pairs at 4.71 Å and none of the Sc1–Sc1 pairs at 5.81 Å", "energy_meV_per_magnetic_atom": 25}, {"order": "spins opposed in half of the Sc1–Sc1 pairs at 3.34 Å and 1/4 at 5.81 Å (0.3 μB on only 2/3 of the Sc)", "energy_meV_per_magnetic_atom": 26}]}, "ground_state": {"method": "r²SCAN", "program": "dft", "energy_above_hull_meV_per_atom": 75}, "notes_on_the_results": {"notes": ["By their coarse meshes of k-points, the list's energies can be several meV off.", "This is the lowest state found from nine collinear starts. The list's distances and energies, per magnetic atom, are from rougher runs with fewer k-points, on the structure relaxed from parallel spins. With the two compared states relaxed and with the full k-points, the best other state (spins opposed in none of the Sc1–Sc1 pairs at 3.34 Å and all at 5.81 Å) lies 22 meV per magnetic atom higher. The list leaves out further states, from +27 up. The atoms that count as magnetic here are 1/5 of the Sc."]}}